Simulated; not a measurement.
{"formula": "CaMn(BO3)2", "space_group": "R-3", "property": "dielectric response", "method": {"name": "r²SCAN+U (U = 1.7 eV on Mn) finite displacements for the vibrations and the Born charges, by forces and Berry phases, and HSE06 perturbation theory for the electronic permittivity, at 0 K, in its magnetic order", "program": "dft", "known_error": "In our tests of this method on magnetic insulators in which HSE06 gave a value, most of them with a U, the electronic permittivity was typically 5% from the measured one (12 crystals, whose mean errors reached 10%), and the static one typically 7% (15, many measured at room temperature, whose mean errors reached 21%)."}, "notes": ["Perturbation theory here doesn't take r²SCAN with spin, so the electronic permittivity is HSE06's, on the same structure.", "The indices and the reflectance, at normal incidence, hold well below the gap and above the vibrations, and the polarisability is by Clausius and Mossotti's relation. A single permittivity is a mean over directions, and the single index and the reflectance follow from the mean electronic permittivity. The principal indices are listed lowest first, and the birefringence is their spread.", "Tensors have x along a and y in the plane of a and b, and a Born tensor is that of the atom at its site's listed position, with a row for each direction of the field.", "The listed frequencies are harmonic, at Γ and transverse, with each degenerate set given once. Stability away from Γ wasn't calculated.", "The remaining notes are on the crystal's structure and ground state.", "In our tests on oxides, the gap in r²SCAN with a U missed measured ones by 0.5 eV on average, and was about as often too wide as too narrow.", "r²SCAN+U can choose the wrong magnetic order, or give one to a crystal that really has none."], "values": {"static_permittivity": 9.85, "electronic_permittivity": 4.01, "ionic_permittivity": 5.83, "refractive_index": 2.0, "principal_refractive_indices": [1.792, 2.101, 2.101], "birefringence": 0.31, "reflectance_below_the_gap": 0.112, "electronic_polarisability_Å3_per_formula_unit": 12.0, "static_permittivity_tensor": [[11.0, 0, 0], [0, 11.0, 0], [0, 0, 7.61]], "electronic_permittivity_tensor": [[4.42, 0, 0], [0, 4.42, 0], [0, 0, 3.21]], "born_charges_e": [{"site": "Ca", "mean": 2.72, "tensor": [[2.43, -0.14, 0], [0.14, 2.43, 0], [0, 0, 3.29]]}, {"site": "Mn", "mean": 4.02, "tensor": [[4.56, -0.44, 0], [0.44, 4.56, 0], [0, 0, 2.92]]}, {"site": "B", "mean": 2.51, "tensor": [[3.45, 0.98, 0], [-0.98, 3.45, 0], [0, 0, 0.64]]}, {"site": "O", "mean": -1.96, "tensor": [[-2.55, -1.02, -0.76], [-0.56, -2.07, -0.06], [-0.45, 0.07, -1.25]]}], "infrared_active_frequencies_cm-1": [184, 226, 291, 346, 445, 453, 648, 721, 962, 1202], "permittivity_that_each_adds": [1.46, 1.05, 0.04, 0.07, 1.88, 0.18, 0.13, 0.16, 0.01, 0.87], "other_optical_frequencies_cm-1": [228, 309, 418, 446, 640, 737, 956, 1244], "highest_polar_longitudinal_frequency_cm-1": 1384}, "structure": {"cell": {"a": 4.718, "c": 15.636}, "sites": [["Ca", "3a", 0, 0, 0], ["Mn", "3b", 0, 0, 0.5], ["B", "6c", 0, 0, 0.2333], ["O", "18f", 0.0226, 0.4005, 0.9044]], "relaxed_in": "r²SCAN+U (U = 1.7 eV on Mn)", "starting_structure": "a calculated one from the Open Quantum Materials Database"}, "ground_state": {"method": "r²SCAN+U", "program": "dft", "energy_above_hull_meV_per_atom": 11, "magnetic_order": "antiferromagnetic"}, "notes_on_the_results": {"notes": ["Of the 5.83 that the ions add to the mean permittivity, 1.88 comes from the vibration at 445 cm⁻¹ (kinetic energy 54% Mn and 39% O), 1.46 from that at 184 cm⁻¹ (64% Ca and 30% O) and 1.05 from that at 226 cm⁻¹ (58% Ca and 40% O). The polar vibrations' mean frequency, weighted by what each adds and taken over inverse squares, is 276 cm⁻¹.", "The lowest optical vibration's kinetic energy is 64% Ca and 30% O, and the highest one's 73% B and 27% O.", "The structure's symmetry forbids piezoelectricity.", "For comparison, the crystal was relaxed again and calculated wholly in PBEsol, with a U of 3.9 eV on Mn. Its volume there is 0.2% smaller. Its gap on the k-mesh is then 2.13 eV. That gives a mean electronic permittivity of 4.95 and a static one of 10.8, with the lowest vibration at 178 cm⁻¹. That relaxation, and any run in PBEsol with phonons or Berry phases, count in this record's times, but not in its values."]}, "run_times": {"this_property": ["r²SCAN+U finite-difference Γ-point phonons with their ground state (20 atoms, 98 k-points, spin-polarised): 88 s on 16 vCPUs (AMD EPYC).", "r²SCAN+U single point with Berry-phase polarisation, 11 runs (20 atoms, 6×6×6 k-mesh, spin-polarised): 8 to 38 s each on 16 vCPUs (AMD EPYC), summing to 5.1 min.", "HSE06 single point (20 atoms, 25 k-points, spin-polarised): 12 s on 16 vCPUs (AMD EPYC).", "HSE06 DFPT permittivity and Born charges with their ground state (20 atoms, 25 k-points, further k-points of its own for the field's response, spin-polarised): 2.1 min on 32 vCPUs (AMD EPYC).", "PBEsol+U single point (20 atoms, 50 k-points, spin-polarised): 8 s on 4 vCPUs (AMD EPYC).", "PBEsol+U single point (20 atoms, 242 k-points, spin-polarised): 7 s on 16 vCPUs (AMD EPYC).", "PBEsol+U relaxation (20 atoms, 50 k-points, spin-polarised, 5 steps): 8 s on 16 vCPUs (AMD EPYC).", "PBEsol+U single point with band energies, 3 runs (20 atoms, 242 k-points, spin-polarised): from 10 s (bands at 70 k-points) to 11 s (bands at 30 k-points) on 16 vCPUs (AMD EPYC), summing to 31 s.", "PBEsol+U DFPT Γ-point phonons, permittivity and Born charges with their ground state (20 atoms, 98 k-points, further k-points of its own for the field's response, spin-polarised): 51 s on 16 vCPUs (AMD EPYC).", "Together these used 3.4 vCPU-hours."]}}